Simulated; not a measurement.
{"formula": "K2Y4Cu4Se9", "space_group": "C2/m", "property": "surface energy and band edges", "of": {"face": "(2 0 -1)", "termination": "K, with half a plane of Se at 1.45 Å, Se at 2.05 Å, Cu at 2.68 Å and YCu at 3.19 Å beneath it as cut"}, "method": {"name": "r²SCAN on a slab, with HSE06 for the band edges that are marked so", "program": "dft", "known_error": "In our tests on ten faces, ionisation energies were on average 0.4 eV off in HSE06 and 0.8 in r²SCAN, and up to 1.1 and 1.7 too low (MgO), and seven faces' affinities 0.3 and 0.4 eV off on average, and up to 0.9 and 1.2; the surface energy is untested."}, "notes": ["The cut isn't flat, but goes round some atoms.", "The cut breaks 12.5 K–Se (3.27 to 4.00 Å), 3.1 Cu–Se (2.56 Å) and 3.1 Y–Se (2.90 Å) bonds per nm², besides 1.6 Cu–Cu (2.56 Å) contacts, for the two new faces together.", "The slab is bare and stoichiometric. A learned potential (PET-OMat) chose its cut and starting positions, from which r²SCAN relaxed it, with its middle held. A reconstruction may have been missed.", "The remaining notes are on the crystal's structure and ground state.", "r²SCAN puts Cu's and Ag's filled d levels too high, so such a compound's gap is typically 0.6 to 1.1 eV too narrow, and can close."], "structure": {"cell": {"a": 14.247, "b": 4.1, "c": 16.479, "beta": 109.28}, "sites": [["K", "4i", 0.0321, 0, 0.7679], ["Y", "4i", 0.2333, 0, 0.6041], ["Y", "4i", 0.3449, 0, 0.9445], ["Cu", "4i", 0.2405, 0, 0.2285], ["Cu", "4i", 0.4274, 0, 0.5295], ["Se", "2a", 0, 0, 0], ["Se", "4i", 0.1348, 0, 0.4238], ["Se", "4i", 0.3018, 0, 0.105], ["Se", "4i", 0.3548, 0, 0.7777], ["Se", "4i", 0.392, 0, 0.3704]], "relaxed_in": "r²SCAN", "starting_structure": "a calculated one from the Materials Project", "slab": {"atoms": 57, "thickness_A": 21.2, "surface_cell": {"a": 4.1, "b": 15.78, "gamma": 82.5}}}, "values": {"surface_energy_J_per_m2": 0.42, "ionisation_energy_eV": 3.14, "electron_affinity_eV": 2.18, "ionisation_energy_hse06_eV": 3.63, "electron_affinity_hse06_eV": 2.04, "gap_at_face_eV": 0.95, "tensile_surface_stress_averaged_over_directions_N_per_m": -0.1, "outer_atoms_move_out_from_slab_middle_A": {"K": -0.5}}, "ground_state": {"method": "r²SCAN", "program": "dft", "energy_above_hull_meV_per_atom": 6, "magnetic_order": "none"}, "run_times": {"this_property": ["The learned potential PET-OMat, first guess at the structure, which DFT may not use (19 atoms): 9 s on 4 vCPUs (Intel Xeon).", "The learned potential PET-OMat, screening and relaxations of candidate slabs, 3 runs (at most 128 atoms): from 60 s (1 face) to 11 min (16 faces) on 16 vCPUs, summing to 14 min.", "r²SCAN relaxation in a fixed cell, 2 runs (cell with vacuum): 90 s (38 atoms, 12 k-points, 6 steps) and 1.7 min (76 atoms, 6 k-points, 5 steps) on 16 vCPUs.", "r²SCAN single point, 5 runs: from 44 s (19 atoms, 70 k-points) to 5.6 min (76 atoms, 8 k-points, cell with vacuum) on 4 vCPUs, summing to 11 min.", "r²SCAN relaxation in a fixed cell, 8 runs (cell with vacuum): from 18 s (19 atoms, 18 k-points, 5 steps) to 2.1 min (114 atoms, 6 k-points, 5 steps) on 16 vCPUs, summing to 6.5 min.", "r²SCAN single point, 9 runs (cell with vacuum): from 16 s (38 atoms, 8 k-points) to 1.9 min (38 atoms, 28 k-points) on 16 vCPUs, summing to 9.1 min.", "r²SCAN single point, 6 runs (19 atoms, cell with vacuum): from 26 s (16 k-points) to 77 s (28 k-points) on 4 vCPUs (Intel Xeon), summing to 5.3 min.", "r²SCAN single point with band energies, 5 runs (cell with vacuum): from 77 s (38 atoms, 28 k-points, bands at 32 k-points) to 11 min (114 atoms, 8 k-points, bands at 17 k-points) on 16 vCPUs, summing to 20 min.", "r²SCAN single point with band energies, 2 runs (19 atoms, bands at 1 k-point): 58 s (40 k-points) and 66 s (54 k-points) on 4 vCPUs (Intel Xeon).", "HSE06 single point (19 atoms, 40 k-points): 22 s on 32 vCPUs (AMD EPYC).", "HSE06 single point, 5 runs (cell with vacuum): from 51 s (19 atoms, 16 k-points) to 3.6 min (38 atoms, 8 k-points) on 16 vCPUs (AMD EPYC), summing to 8.7 min.", "Together these used 18 vCPU-hours.", "These runs were for 5 cuts of its faces together."]}}